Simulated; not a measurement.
{"formula": "MnF4", "space_group": "C2/c", "property": "relaxed structure and formation energy", "method": {"name": "r²SCAN+U+rVV10 (U = 1.7 eV on Mn)", "program": "dft", "known_error": "On oxides and halides with a U in our tests, it missed measured formation enthalpies by 0.03 eV per atom and volumes by 2% on average; but in 131 F-rich crystals, r²SCAN+rVV10, mostly without a U, made every volume smaller than the measured one, by 6% on average. Its competing phases and elements may have used any of our builds. Put on one zero, their energies agreed within 0.13 meV per atom in nine of ten, but about one magnetic run in fifty ended in another state."}, "notes": ["A learned potential took the relaxation's first steps, and DFT finished it. No distortion of lower symmetry was looked for, except any that an order of spins or orbitals brings, so the crystal may be unstable against one.", "The hull is built from a list of measured and predicted phases of these elements, in the same method. Most of those were relaxed by a learned potential and then loosely by DFT, which in a few left the potential's cell as it was.", "The energies of the metals with a U, and of O₂, F₂ and Cl₂, each have a shift that is fitted to measured formation enthalpies.", "In our tests on fluorides of Cr and Co, the method favoured the metal's higher valence by about 0.2 eV per metal atom, which bears on the energy above the hull.", "A label such as Mn1 counts that element's sites, in the structure's order.", "The formation energy is relative to Mn's fitted energy and F₂'s fitted energy.", "In our tests on five chlorides and bromides, the gap in r²SCAN with a U was up to 1.5 eV too narrow. We have tested no fluoride, whose gap may be several eV too narrow.", "r²SCAN+U+rVV10 can choose the wrong magnetic order, or give one to a crystal that really has none."], "values": {"formation_energy_eV_per_atom": -2.423, "energy_above_hull_meV_per_atom": 12, "band_gap_eV": 1.98, "gap_is_direct": true, "least_direct_gap_eV": 1.98, "density_g_per_cm3": 3.8, "volume_Å3_per_atom": 11.43, "magnetic_order": "antiferromagnetic", "kind_of_order_is_decided_in_this_method": true, "net_moment_μB_per_formula_unit": 0.0, "dimensions_of_bonding": 1, "is_polar": false, "nearest_neighbours_Å": {"Mn–F": 1.7}, "neighbours": {"Mn1 and Mn2": "6 F at 1.70 to 1.92 Å [MnF₆ octahedron, uneven bonds, angles 85 to 95°]", "F1, F2, F4, F6 and F7": "2 Mn at 1.86 to 1.92 Å (133 to 143° apart)", "F3, F5, F8 and F9": "1 Mn at 1.70 Å"}, "shortest_distances_of_other_pairs_Å": {"Mn–Mn": 3.44}, "lowest_mixture_of_other_formulas": [{"formula": "Mn2F7", "space_group": "P2_1", "share_of_atoms": 0.6, "formation_energy_eV_per_atom": -2.558, "structure_is_from": "the Materials Project"}, {"formula": "MnF5", "space_group": "Pbcm", "share_of_atoms": 0.4, "formation_energy_eV_per_atom": -1.971, "structure_is_by_analogy": true}], "energy_above_that_mixture_meV_per_atom": -100}, "measured": ["Measured on MnF4 (phase not stated): formation enthalpy -1108 kJ/mol (298 K).", "Measured on MnF4 (phase not stated): formation enthalpy -1108 kJ/mol, or -2.297 eV/atom (298 K)."], "structure": {"cell": {"a": 14.159, "b": 9.477, "c": 6.969, "beta": 102.03}, "sites": [["Mn", "8f", 0.0019, 0.2564, 0.4975], ["Mn", "8f", 0.1889, 0.0019, 0.617], ["F", "4e", 0, 0.1775, 0.25], ["F", "4e", 0, 0.6804, 0.25], ["F", "8f", 0.0627, 0.3991, 0.1043], ["F", "8f", 0.0653, 0.0882, 0.6081], ["F", "8f", 0.1118, 0.3318, 0.5035], ["F", "8f", 0.1155, 0.1573, 0.0051], ["F", "8f", 0.1818, 0.0704, 0.3631], ["F", "8f", 0.2072, 0.4119, 0.8832], ["F", "8f", 0.2444, 0.1522, 0.7167]], "relaxed_in": "r²SCAN+U+rVV10 (U = 1.7 eV on Mn)", "before_relaxation": {"source": "a guess, made by putting other elements into another crystal's structure, and relaxing or resizing it with learned potentials", "space_group": "C2/c", "cell": {"a": 15.173, "b": 10.147, "c": 7.128, "beta": 102.15}, "sites": [["Mn", "8f", 0.0014, 0.2468, 0.4975], ["Mn", "8f", 0.1776, 0.0014, 0.6046], ["F", "4e", 0, 0.1826, 0.25], ["F", "4e", 0, 0.7067, 0.25], ["F", "8f", 0.064, 0.3801, 0.0872], ["F", "8f", 0.0648, 0.0896, 0.5921], ["F", "8f", 0.1016, 0.3268, 0.5069], ["F", "8f", 0.1052, 0.1465, 0.0071], ["F", "8f", 0.1691, 0.0551, 0.3501], ["F", "8f", 0.2283, 0.4075, 0.8886], ["F", "8f", 0.2352, 0.1426, 0.6846]]}}, "notes_on_the_results": {"notes": ["Through its 6 F, each Mn shares corners with 4 Mn (Mn–F–Mn 133 to 143°).", "The strongest bonds, judged by their lengths, form chains, and the shortest contact between those is F–F at 2.77 Å.", "The crystal lies 12 meV per atom above another structure of this formula, one from the Materials Project in space group I4_1/a. That structure has a formation energy of −2.435 eV per atom and 11.4 Å³ per atom, and is listed with 40 atoms in its primitive cell. On its own mesh of k-points, that structure's gap is 2.6 eV in r²SCAN+U+rVV10 (a full calculation may find another magnetic order, and a gap that differs by about 1 eV). The Materials Project or the COD lists a sample in that space group.", "The relaxed crystal is itself among the listed phases, one built by analogy with a form of CrF₄.", "Occupations of the d shells' natural orbitals, out of 1 for each spin, with U = 1.7 eV on Mn: Mn1, majority 0.99 × 3, 0.42, 0.36 and minority 0.31, 0.26, 0.17, 0.15, 0.14; Mn2, majority 0.99 × 3, 0.42, 0.37 and minority 0.31, 0.26, 0.17, 0.15, 0.14.", "The band gap is direct, at a point near k = (0, 0.34, 0). The valence bands are as high at the zone-boundary point k = (0.5, 0.5, −0.5), to within 0.01 eV. The conduction bands are as low at Γ, to within 0.01 eV. Here k is in the reciprocal axes of the conventional cell."]}, "run_times": {"relaxation_and_ground_state": ["The learned potential PET-OMat, first guess at the structure, which DFT may not use (40 atoms): 18 s on 4 vCPUs (AMD EPYC).", "r²SCAN+U+rVV10 single point, 55 runs (spin-polarised): from 9 s to 55 s (both of those: 40 atoms, 18 k-points, light settings) on 16 vCPUs, summing to 21 min.", "r²SCAN+U+rVV10 relaxation, 7 runs (spin-polarised): from 31 s (40 atoms, 24 k-points, 2 steps) to 2.8 min (40 atoms, 96 k-points, 4 steps) on 16 vCPUs, summing to 9.0 min.", "r²SCAN+U+rVV10 single point (40 atoms, 18 k-points, light settings): 54 s on 16 vCPUs (Intel Xeon).", "r²SCAN+U+rVV10 single point with band energies, 2 runs (40 atoms, 96 k-points, spin-polarised): 82 s (bands at 37 k-points) and 2.8 min (bands at 65 k-points) on 16 vCPUs (Intel Xeon).", "Together these used 9.3 vCPU-hours."]}}